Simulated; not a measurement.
{"formula": "AgCuZrTe3", "space_group": "C2/m", "property": "band gap", "method": {"name": "HSE06, without phonons or spin–orbit coupling, but for the values that name the coupling", "program": "dft", "known_error": "In our tests on nine compounds of Cu with an early transition metal, HSE06 was usually too wide, by 0.3 eV on average, and in two such oxides of Ag it was within 0.25."}, "notes": ["HSE06's band edges were sought on its k-mesh, at points where the ground state's bands lie at or near their edges, and where its own levels pointed to a narrower gap. So a place that symmetry doesn't fix is usually taken from those bands, and is only rough.", "The change that spin–orbit coupling makes to the gap is from HSE06 made self-consistent with it.", "Coordinates of k are in the reciprocal axes of the conventional cell."], "values": {"band_gap_eV": 0.69, "gap_type": "indirect", "valence_top_at": "Γ", "conduction_bottom_at": "zone-boundary point k = (0, 0, 0.5)", "least_direct_gap_eV": 0.81, "least_direct_gap_at": "near k = (0.15, 0, 0.16)", "band_gap_with_spin_orbit_eV": 0.53, "least_direct_gap_with_spin_orbit_eV": 0.68}, "structure": {"cell": {"a": 20.537, "b": 4.095, "c": 7.612, "beta": 95.57}, "sites": [["Ag", "4i", 0.2038, 0, 0.4486], ["Cu", "4i", 0.4562, 0, 0.8586], ["Zr", "4i", 0.1453, 0, 0.0577], ["Te", "4i", 0.0716, 0, 0.3452], ["Te", "4i", 0.2542, 0, 0.7998], ["Te", "4i", 0.4149, 0, 0.1685]], "relaxed_in": "r²SCAN+rVV10", "starting_structure": "a calculated one, made by putting other elements into a structure from the Materials Project or the Crystallography Open Database and relaxing it with the learned potential PET-OMat"}, "ground_state": {"method": "r²SCAN+rVV10", "program": "dft", "energy_above_hull_meV_per_atom": 0, "band_gap_eV": 0.38, "band_gap_with_spin_orbit_eV": 0.26, "magnetic_order": "none"}, "notes_on_the_results": {"notes": ["The coupling changes the ground state's gap, and its direct gaps on average, by so little that the bands are taken not to be inverted by it."]}, "run_times": {"this_property": ["HSE06 single point with band energies, 3 runs (12 atoms): from 47 s (36 k-points, bands at 5 k-points) to 87 s (64 k-points, bands at 4 k-points) on 16 vCPUs, summing to 3.0 min.", "HSE06 single point, 3 runs (12 atoms): from 39 s (15 k-points) to 1.9 min (64 k-points) on 16 vCPUs, summing to 3.6 min.", "HSE06+SOC single point with band energies, 3 runs (12 atoms, 36 k-points): from 3.5 min (bands at 2 k-points) to 8.4 min (bands at 10 k-points) on 32 vCPUs, summing to 17 min.", "Together these used 11 vCPU-hours."]}}